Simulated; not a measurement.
{"material": "amorphous Ta₅₁Hf₄₉ oxide", "family": "optical oxide films and glasses", "design": {"base": "Ta", "second": "Hf", "second_percent": 49, "third": null, "third_percent": 0, "fourth": null, "fourth_percent": 0}, "nominal_atomic_percent": {"Hf": 15.05, "O": 69.28, "Ta": 15.67}, "method": "One cell of this glass, which learned potentials quenched from the melt and DFT then relaxed. One cell's values scatter about the glass's. Springs kept the hot anions from pairing. So fast a quench leaves more disorder than a real glass has, and the composition may really crystallise or unmix. VASP then calculated the cells in r²SCAN+rVV10 at one k-point, without spin. A cell counts as relaxed if no force is over 0.15 eV/Å. A learned potential proposes how the ions follow a strain or a field, and directions in which it slides are pinned. That can leave one cell's modulus a fifth too high. The moduli are Voigt's averages, an upper bound. Neighbours are counted within 1.32 times the cation's usual distance to its three nearest anions, and their means are over the cations. The mean bond length averages each kind of bond's median. The formation energy is from the elements' crystals and molecules, whose runs had their own cutoff and k-meshes, with no correction. The electrons' responses are plain r²SCAN's. The spectrum is of independent electrons on a finer mesh, with the empty bands raised by HSE06's shift. Tauc's line is fitted where α is 30,000 to 200,000 per cm, and no gap is given where it ends well below the cells' lowest transitions. The index is at 633 nm, from ε∞ in a finite field, with that spectrum's dispersion.", "check_against_measurements": {"summary": "Against measurements on dense films and bulk glasses of oxides and oxynitrides, this method's mean error, and its root-mean-square error in a change, were: density 1% low and 5% (45 cases); Young's modulus 18% low and 21% (29 cases); index 1% high and 3% (34 cases); dielectric constant κ 3% low and 37% (76 cases); Tauc gap 13% low and 23% (31 cases, and 1 with no value). Over amorphous materials of all sorts, they were 1% high and 2% for 50 bond lengths, and 1% high and 13% for 53 coordination numbers. No formation energy or thermal conductivity was compared.", "properties": {"density": {"bar": "met", "least_change_taken_as_resolved": "12%"}, "Young's modulus": {"bar": "missed, with an error in a change of 21% (23% among films), against a bar of 11% and 64% for predicting no change", "least_change_taken_as_resolved": "26%"}, "refractive index": {"bar": "missed, with an error in a change of 4.1% among films, against a bar of 3.5% and 19% for predicting no change", "least_change_taken_as_resolved": "7%"}, "dielectric constant κ": {"bar": "missed, with an error in a change of 37% (45% among films), against a bar of 15% and 90% for predicting no change", "least_change_taken_as_resolved": "57%"}, "Tauc gap": {"bar": "missed, with an error in a change of 23%, against a bar of 9% and 39% for predicting no change", "least_change_taken_as_resolved": "26%"}, "mean bond length": {"bar": "missed, with an error in a change of 2.7% among films, against a bar of 2% and 22% for predicting no change", "least_change_taken_as_resolved": "4%"}, "mean coordination number": {"bar": "missed, with an error in a change of 13% (15% among films), against a bar of 10% and 69% for predicting no change", "least_change_taken_as_resolved": "17%"}}}, "atoms_in_the_cell": {"Hf": 16, "O": 72, "Ta": 16}, "density_g_per_cm3": 8.836, "youngs_modulus_gpa": 125.898, "mean_coordination": 6.344, "mean_bond_length_angstrom": 2.063, "formation_energy_ev_per_atom": -3.358, "static_dielectric_constant": 19.74, "refractive_index": 2.143, "tauc_gap_ev": 4.714, "bulk_modulus_gpa": 112.603, "shear_modulus_gpa": 47.919, "electronic_dielectric_constant": 4.425, "hse06_gap_between_levels_at_gamma_ev": 4.674, "failures": [], "structure_from_the_learned_potential": {"cubic_cell_side_angstrom": 10.944, "positions_angstrom": {"Hf": [[2.673, 1.089, 4.703], [9.991, 8.738, 3.082], [9.157, 10.363, 9.431], [6.634, 7.86, 7.293], [7.843, 10.7, 5.586], [6.67, 1.377, 8.595], [0.354, 6.833, 5.594], [6.882, 8.617, 2.704], [2.574, 9.681, 1.56], [0.785, 9.966, 6.425], [7.796, 1.259, 0.882], [3.725, 8.301, 4.582], [10.246, 4.885, 2.946], [5.234, 0.449, 2.92], [7.791, 2.67, 3.929], [4.399, 10.289, 7.316]], "O": [[3.835, 8.616, 0.228], [8.592, 1.751, 5.572], [5.582, 8.881, 8.935], [6.638, 0.895, 4.359], [9.165, 2.923, 1.063], [1.419, 8.269, 0.413], [9.978, 10.8, 5.777], [0.122, 8.189, 7.261], [7.249, 5.039, 10.404], [2.478, 6.724, 5.362], [2.44, 9.824, 7.936], [3.197, 4.822, 10.568], [9.34, 8.442, 1.163], [8.319, 8.684, 8.563], [5.929, 6.947, 3.525], [2.932, 8.185, 2.789], [2.522, 9.72, 5.304], [8.541, 0.708, 8.147], [5.116, 2.815, 9.896], [8.216, 6.39, 7.584], [10.608, 3.25, 6.578], [0.167, 8.621, 4.774], [2.145, 10.698, 10.582], [9.552, 5.433, 1.067], [7.723, 4.201, 5.727], [8.814, 3.946, 8.491], [6.392, 10.801, 7.105], [9.571, 0.29, 0.325], [0.537, 1.129, 3.731], [4.232, 2.125, 3.722], [3.9, 4.421, 6.081], [5.294, 9.483, 3.698], [0.093, 10.492, 8.548], [8.102, 4.619, 3.086], [3.995, 0.795, 6.105], [1.949, 3.001, 4.845], [8.365, 7.299, 3.31], [4.842, 8.518, 6.39], [4.439, 0.022, 0.802], [10.732, 5.819, 7.344], [9.885, 3.165, 4.038], [1.193, 1.001, 6.229], [2.294, 2.434, 9.831], [10.917, 6.932, 2.518], [10.523, 8.479, 9.835], [3.466, 4.857, 3.122], [1.204, 5.889, 0.182], [6.276, 6.21, 5.972], [10.893, 3.803, 10.165], [0.731, 5.193, 4.488], [5.947, 4.117, 4.164], [6.476, 8.225, 0.735], [6.381, 2.26, 2.148], [4.699, 0.452, 9.113], [3.678, 2.62, 1.185], [5.592, 5.019, 8.211], [2.252, 7.529, 9.058], [0.966, 1.887, 0.991], [3.146, 0.016, 3.021], [9.692, 6.162, 9.864], [8.878, 1.22, 2.72], [7.106, 10.823, 10.204], [4.757, 6.582, 10.134], [5.424, 4.719, 1.201], [0.874, 4.126, 1.99], [7.701, 2.418, 10.141], [7.657, 8.701, 5.937], [6.132, 2.633, 7.14], [0.423, 10.105, 2.111], [8.374, 9.749, 3.697], [9.391, 5.972, 5.126], [6.714, 10.559, 1.73]], "Ta": [[10.542, 1.785, 5.345], [10.677, 0.962, 1.925], [9.695, 7.292, 8.373], [10.522, 7.082, 0.552], [2.892, 6.854, 10.623], [1.408, 9.397, 9.477], [1.495, 3.788, 0.229], [7.382, 5.94, 4.283], [3.75, 1.579, 10.502], [5.4, 4.82, 10.186], [2.584, 4.726, 4.733], [5.735, 4.33, 6.497], [9.303, 4.557, 6.857], [8.946, 4.088, 10.508], [4.848, 3.602, 2.556], [5.603, 9.51, 10.714]]}}, "structure_relaxed_by_dft": {"cubic_cell_side_angstrom": 10.906, "positions_angstrom": {"Hf": [[2.649, 1.092, 4.68], [9.991, 8.758, 3.058], [9.109, 10.313, 9.416], [6.601, 7.806, 7.279], [7.821, 10.657, 5.563], [6.644, 1.372, 8.581], [0.357, 6.802, 5.592], [6.882, 8.569, 2.665], [2.5, 9.678, 1.565], [0.785, 9.927, 6.409], [7.752, 1.222, 0.912], [3.712, 8.257, 4.544], [10.216, 4.847, 2.939], [5.212, 0.43, 2.921], [7.737, 2.655, 3.943], [4.378, 10.258, 7.256]], "O": [[3.804, 8.615, 0.249], [8.552, 1.745, 5.576], [5.537, 8.857, 8.878], [6.587, 0.896, 4.365], [9.305, 2.802, 1.071], [1.386, 8.26, 0.399], [9.939, 10.752, 5.764], [0.106, 8.166, 7.249], [7.263, 5.0, 10.384], [2.473, 6.693, 5.347], [2.438, 9.781, 7.895], [3.204, 4.828, 10.493], [9.258, 8.399, 1.161], [8.26, 8.637, 8.556], [5.901, 6.917, 3.48], [2.886, 8.152, 2.757], [2.527, 9.688, 5.286], [8.518, 0.716, 8.139], [5.147, 2.799, 9.875], [8.188, 6.339, 7.55], [10.586, 3.238, 6.573], [0.171, 8.587, 4.765], [2.166, 10.679, 10.528], [9.513, 5.379, 1.07], [7.69, 4.191, 5.696], [8.802, 3.92, 8.482], [6.371, 10.789, 7.078], [9.53, 0.251, 0.346], [0.512, 1.127, 3.698], [4.174, 2.118, 3.66], [3.856, 4.374, 6.082], [5.283, 9.428, 3.672], [0.082, 10.453, 8.516], [8.059, 4.59, 3.063], [3.998, 0.822, 6.056], [1.879, 2.985, 4.821], [8.356, 7.278, 3.319], [4.839, 8.49, 6.336], [4.454, 0.071, 0.792], [10.699, 5.793, 7.336], [9.835, 3.157, 4.038], [1.195, 0.986, 6.214], [2.296, 2.458, 9.729], [10.864, 6.918, 2.517], [10.471, 8.448, 9.808], [3.456, 4.862, 3.115], [1.22, 5.872, 0.248], [6.245, 6.189, 5.93], [10.899, 3.797, 10.129], [0.724, 5.191, 4.453], [5.898, 4.08, 4.169], [6.475, 8.194, 0.688], [6.343, 2.256, 2.135], [4.672, 0.455, 9.054], [3.602, 2.678, 1.14], [5.575, 5.052, 8.178], [2.244, 7.496, 9.03], [1.025, 1.876, 0.949], [3.135, 10.899, 3.022], [9.679, 6.114, 9.837], [8.794, 1.217, 2.743], [7.073, 10.791, 10.179], [4.768, 6.594, 10.135], [5.407, 4.723, 1.195], [0.895, 4.089, 2.007], [7.721, 2.401, 10.153], [7.634, 8.662, 5.939], [6.131, 2.645, 7.138], [0.403, 10.113, 2.082], [8.349, 9.717, 3.688], [9.37, 5.935, 5.115], [6.695, 10.502, 1.739]], "Ta": [[10.506, 1.779, 5.339], [10.605, 1.073, 1.886], [9.653, 7.26, 8.356], [10.469, 7.049, 0.56], [2.886, 6.846, 10.61], [1.398, 9.362, 9.44], [1.552, 3.779, 0.235], [7.365, 5.921, 4.256], [3.721, 1.579, 10.436], [5.412, 4.825, 10.143], [2.56, 4.7, 4.717], [5.698, 4.318, 6.462], [9.266, 4.537, 6.83], [8.965, 4.025, 10.475], [4.824, 3.597, 2.537], [5.559, 9.474, 10.663]]}}, "run_times": ["melt and quench on the learned potential PET-MAD-S 1.6 (with VASP's single points, to correct its pressure), 4 runs (101 atoms): 5,577 to 7,570 s each on 4 vCPUs (AMD EPYC, Intel Xeon).", "r²SCAN+rVV10 relaxation in VASP, 6 runs (101 to 104 atoms): 450 to 1,852 s each on 16 vCPUs (AMD EPYC, Intel Xeon).", "r²SCAN response to a field in VASP, 4 runs (101 to 104 atoms): 1,215 to 2,492 s each on 16 vCPUs (AMD EPYC, Intel Xeon).", "r²SCAN+rVV10 force constants in VASP, 4 runs (101 to 104 atoms): 566 to 776 s each on 16 vCPUs (AMD EPYC).", "r²SCAN+rVV10 elastic constants in VASP, 6 runs (101 to 104 atoms): 996 to 1,447 s each on 16 vCPUs (AMD EPYC, Intel Xeon).", "HSE06 levels in VASP, 4 runs (101 to 104 atoms): 180 to 240 s each on 16 vCPUs (Intel Xeon).", "r²SCAN optical spectrum in VASP, 4 runs (101 to 104 atoms): 741 to 923 s each on 16 vCPUs (AMD EPYC, Intel Xeon).", "melt and quench on the learned potential PET-MAD-S 1.6, 2 runs (104 atoms): 3,476 to 3,808 s each on 4 vCPUs (Intel Xeon)."]}